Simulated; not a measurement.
{"formula": "C11H14ClNOS", "space_group": "P2_1", "property": "Bader charges", "method": {"name": "r²SCAN+rVV10, with Bader's analysis of the density", "program": "our DFT code", "known_error": "In our tests on over 100 crystals, our DFT code's and VASP's mean charges of an element differed by 0.01 e in the median, and by about 0.3 e at most, in perchlorates, where our DFT code's match a calculation with all the electrons."}, "notes": ["Sites are numbered by element in the order of the structure's list, and are given only where an element's atoms differ by 0.05 e or more.", "A Bader charge is not an oxidation state: in a salt it's usually smaller, and in an alloy it also counts how the atoms share the space.", "Our own script averages the atoms' charges, and gives any maximum of the density on a bond between two like atoms of a non-metal or metalloid to those atoms.", "The remaining notes are on the crystal's structure and ground state.", "In a crystal of molecules, the gap in r²SCAN+rVV10 was typically 35 to 45% narrower than by G₀W₀ in our tests."], "structure": {"cell": {"a": 5.308, "b": 9.87, "c": 11.183, "beta": 101.49}, "sites": [["C", "2a", 0.0371, -0.02, 0.0736], ["C", "2a", 0.1493, 0.9229, 0.3993], ["C", "2a", 0.1629, 0.1814, 0.3976], ["C", "2a", 0.2045, 0.5, 0.0123], ["C", "2a", 0.3075, 0.0493, 0.391], ["C", "2a", 0.3399, 0.0367, 0.8205], ["C", "2a", 0.2985, 0.3979, 0.096], ["C", "2a", 0.3438, 0.6209, 0.014], ["C", "2a", 0.43, 0.1403, 0.9023], ["C", "2a", 0.4722, 0.9152, 0.8207], ["C", "2a", 0.4439, 0.547, 0.5135], ["H", "2a", -0.0254, 0.1799, 0.3371], ["H", "2a", 0.0342, 0.424, 0.6653], ["H", "2a", 0.1423, 0.8855, 0.0674], ["H", "2a", 0.1112, 0.9161, 0.4917], ["H", "2a", 0.1389, 0.1968, 0.4915], ["H", "2a", 0.2565, 0.8329, 0.3823], ["H", "2a", 0.1916, 0.3042, 0.0969], ["H", "2a", 0.2698, 0.2682, 0.3726], ["H", "2a", 0.2717, 0.6997, 0.9486], ["H", "2a", 0.3266, 0.2351, 0.8977], ["H", "2a", 0.3979, 0.8359, 0.7564], ["H", "2a", 0.3236, 0.635, 0.5215], ["H", "2a", 0.3334, 0.4554, 0.5211], ["H", "2a", 0.508, 0.0492, 0.5772], ["O", "2a", 0.5159, 0.9064, 0.2284], ["N", "2a", 0.1252, 0.0699, 0.154], ["S", "2a", 0.4163, 0.045, 0.2419], ["Cl", "2a", 0.0566, 0.0613, 0.7152]], "relaxed_in": "r²SCAN+rVV10", "starting_structure": "a measured one from the Crystallography Open Database"}, "values": {"mean_charges_e": {"C": 0.05, "H": 0.05, "O": -1.33, "N": -1.38, "S": 1.7, "Cl": -0.25}, "charges_of_unlike_sites_e": {"C1": 0.7, "C2": -0.04, "C3": -0.02, "C4": 0.01, "C5": -0.04, "C6": 0.03, "C7": -0.04, "C8": -0.02, "C9": 0.03, "C10": 0.0, "C11": -0.03, "H1": 0.03, "H2": 0.06, "H3": 0.09, "H4": 0.02, "H5": 0.03, "H6": 0.04, "H7": 0.09, "H8": 0.01, "H9": 0.07, "H10": 0.11, "H11": 0.07, "H12": 0.01, "H13": 0.03, "H14": 0.03}, "mean_basin_volumes_Å3": {"C": 10.0, "H": 6.7, "O": 18.6, "N": 15.2, "S": 14.6, "Cl": 30.6}}, "ground_state": {"method": "r²SCAN+rVV10", "program": "our DFT code", "energy_above_hull_meV_per_atom": 220, "magnetic_order": "none"}, "notes_on_the_results": {"notes": ["The remaining notes are on the crystal's structure and ground state.", "Its volume ends 10% smaller than in the measured structure from which it began. The calculation leaves out thermal and zero-point expansion."]}, "run_times": {"this_property": ["Our DFT code, r²SCAN+rVV10 single point with Bader charges (58 atoms, 72 k-points): 40 s on 16 vCPUs (AMD EPYC)."]}}